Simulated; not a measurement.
{"material": "amorphous In₂O₃", "defect": "H in place of O", "method": "These results are calculated by density functional theory, in the hybrid HSE06 unless a key names another functional. The film is modelled by 6 periodic cells, with no surface, which were chosen from 8 for a low energy and a wide gap. First the learned potential PET-MAD-S 1.6 quenched them from the melt at about 60 K/ps, with springs to keep hot anions from pairing. r²SCAN then aged each by keeping whichever of over 100 local disturbances lowered it, and r²SCAN+rVV10 relaxed it to zero stress. Plain r²SCAN then relaxed its atoms once more. Each site is a random O atom of a cell. The film only relaxes about the defect, and isn't melted or annealed with it, so an impurity that was there during growth may be bonded otherwise. Our plane-wave PAW DFT code relaxed each charge at fixed volume and spin, first in r²SCAN (500 eV) from distorted starts and from the neighbouring charges' structures, and then in HSE06 (450 eV) from the best of those, at the k-point (¼, ¼, ¼), with Γ too for the band edges. Spin–orbit coupling and zero-point motion are left out. Charged cells have Kumagai and Oba's correction, and vertical levels that of Gake et al., both in our own code, with the film's dielectric constants from perturbation theory in r²SCAN, at Γ in one to three of its cells.", "known_error": "In our tests, mostly on vacancies, H and main-group guests in oxides and nitrides, a site's thermodynamic level in HSE06 moved by 0.05 eV in VASP at the same structures (root mean square), by 0.2 in a cell four times as large, and by 0.2 with 60% more starts, which moved a mean of six sites by 0.1. Most hardly moved, and a few by 1 eV or more. Those starts moved HSE06's vertical levels by 0.4 eV, and formation energies in both HSE06 and r²SCAN by 0.2, apart from two sites in Si₃N₄. Where we compared them, HSE06's gaps of such cells lay from about 1.5 eV under measured ones (SiO₂ and AlN) to about 1 over (Nb₂O₅), so whether a level near an edge is in a real film's gap isn't settled.", "check_against_measurements": "In HSE06, eleven vertical levels in amorphous oxides were 0.9 eV from measured absorption, photoemission and detrapping energies (root mean square), which misses our bar of 0.6, though an absorption also has the attraction that these leave out. The error in a change was 1.2 eV, against 2.1 for predicting none. HSE06's thermodynamic levels in two silicate glasses failed against redox potentials in melts: under 80% of pairs were in order, and changes were worse than predicting none. A melt compensates each charge and these cells don't, and the errors follow the defect's charge, by about 1 eV for each unit.", "definitions": "A level is the Fermi level at which two relaxed charges are equal in energy, whatever barrier lies between them. A vertical level keeps the atoms of its first charge, and has no attraction between electron and hole. Each method's edges are its own highest filled and lowest empty levels of the same cell with nothing added. They can be tail states, and they and the film's own traps can lie on the miscoordinated atoms that a fast quench leaves. U is the level at which a charge gains an electron less that at which it loses one. It is given only at sites where every carrier is on or beside the defect, so its mean needn't be the difference of the mean levels. A carrier counts as spread if under about half of it lies in a sphere of 15 atoms' volume. So small a cell can't hold a shallow, hydrogen-like state. A state with no unpaired electron is spin-restricted. Each method has its own state of each charge, which is the lowest that it found, except that one with a spread carrier has to be 0.7 eV lower to count, and one with a carrier trapped elsewhere 0.5 eV. Charges that weren't tried can be lower, as the film itself can trap further carriers. A bond is any contact within 0.45 Å of the covalent radii's sum that no third atom bridges at over 80°. Formation energies have the Fermi level at the method's own valence edge, and exchange atoms with H₂ molecules and O₂ molecules. They leave out what the glass itself gained, where undoing the defect shows a gain. An atom's spin or share is that in its Voronoi cell.", "charges_tried": ["+1", "0", "−1"], "site": "5 of 6", "place_angstrom": [6.57, 1.68, 5.75], "bonds_of_the_O_that_was_there_in_r2scan": "In at 2.11, In at 2.16, In at 2.26, In at 2.29 Å", "the_host_cells_atoms_by_number_of_bonds_in_r2scan": {"In": {"4": 1, "5": 16, "6": 25}, "O": {"3": 18, "4": 45}}, "structure_before_relaxing_made_from_the_r2scan_host": {"lattice_angstrom": [[11.082, 0.088, -0.515], [0.084, 11.219, 0.023], [-0.516, 0.017, 11.372]], "positions_angstrom": {"In1": [3.21, 7.1, 1.6], "In2": [7.76, 7.06, 2.15], "In3": [7.23, 2.77, 7.62], "In4": [1.59, 1.68, 11.07], "In5": [4.67, 5.06, 7.81], "In6": [4.17, 2.0, 8.85], "In7": [0.44, 5.51, 0.31], "In8": [4.69, 6.57, 4.82], "In9": [-0.03, 9.4, 11.03], "In10": [6.62, 4.74, 10.38], "In11": [10.27, 2.87, 4.94], "In12": [2.03, 4.19, 6.14], "In13": [7.79, 0.8, 4.27], "In14": [5.88, 9.59, 2.87], "In15": [7.46, 8.31, 5.59], "In16": [10.37, 0.81, 7.76], "In17": [8.93, 3.39, 1.87], "In18": [9.41, 5.43, 7.63], "In19": [0.04, 0.72, 2.55], "In20": [10.26, 8.63, 7.57], "In21": [7.61, 4.67, 4.9], "In22": [3.17, 10.27, 1.17], "In23": [5.38, -0.2, 6.3], "In24": [1.41, 6.4, 8.99], "In25": [2.42, 9.97, 8.76], "In26": [5.77, 4.24, 2.2], "In27": [1.27, 4.18, 2.99], "In28": [5.88, 1.47, 0.74], "In29": [9.35, 2.78, 10.25], "In30": [10.54, 6.9, 4.77], "In31": [8.58, 10.85, 1.21], "In32": [5.67, 8.15, 8.27], "In33": [0.11, 8.11, 2.44], "In34": [7.49, 10.87, 8.99], "In35": [2.67, 9.39, 4.57], "In36": [10.71, 10.42, 4.84], "In37": [3.27, 1.39, 3.31], "In38": [5.89, 9.52, -0.27], "In39": [2.15, 0.8, 6.39], "In40": [2.9, 4.56, 11.06], "In41": [8.24, 7.45, 10.25], "In42": [4.92, 3.01, 5.35], "O43": [6.7, 10.21, 4.72], "O44": [1.82, 8.74, 1.4], "O45": [0.97, 8.45, 9.26], "O46": [10.6, 10.17, 0.95], "O47": [9.93, 4.34, 0.31], "O48": [9.5, 8.92, 5.66], "O49": [8.37, 2.82, 3.85], "O50": [9.68, 10.19, 8.94], "O51": [6.86, 9.66, 7.29], "O52": [3.96, 1.11, 5.29], "O53": [8.23, 4.2, 9.09], "O54": [4.55, 5.49, 1.16], "O55": [7.71, 6.32, 0.2], "O56": [0.66, 10.52, 7.33], "O57": [10.6, 7.63, -0.2], "O58": [1.55, 10.74, 10.7], "O59": [6.84, 0.37, 2.34], "O60": [4.86, 2.38, 2.39], "O61": [2.57, 0.8, 8.45], "O62": [7.72, 5.04, 2.74], "O63": [6.73, 0.17, 10.93], "O64": [2.75, 3.33, 4.2], "O65": [5.63, 3.45, 9.09], "O66": [1.21, 6.13, 2.27], "O67": [6.93, 8.95, 9.85], "O68": [3.42, 7.65, 3.67], "O69": [1.97, 0.9, 1.71], "O70": [6.42, 7.64, 3.71], "O71": [8.74, 7.32, 8.28], "O72": [9.57, 11.17, 3.2], "O73": [7.42, 9.04, 1.39], "O74": [0.33, 4.84, 4.98], "O75": [9.01, 3.77, 6.41], "O76": [10.92, 2.77, 2.84], "O77": [11.05, 2.01, 9.34], "O78": [1.33, 0.1, 4.44], "O79": [5.76, 7.34, 6.39], "O80": [4.69, 11.21, 0.14], "O81": [4.67, 8.66, 1.22], "O82": [0.08, 6.66, 7.31], "O83": [2.88, 4.98, 8.99], "O84": [5.43, 4.7, 4.19], "O85": [6.99, 3.3, 0.66], "O86": [9.53, 1.6, 0.71], "O87": [5.79, 12.0, 8.19], "O88": [5.74, 6.25, 9.14], "O89": [3.49, 2.55, 10.79], "O90": [9.59, 0.9, 5.74], "O91": [1.75, 3.68, 0.8], "O92": [9.65, 7.33, 2.91], "O93": [4.15, 9.03, 9.37], "O94": [0.89, 2.47, 6.62], "O95": [6.27, 4.3, 6.54], "O96": [0.7, 8.58, 4.52], "O97": [3.92, 10.51, 3.19], "O98": [3.43, 9.99, 6.46], "O99": [1.84, 6.4, 11.13], "O100": [8.49, 1.46, 8.64], "O101": [3.35, 5.79, 6.27], "O102": [3.7, 3.16, 7.07], "O103": [-0.19, 5.17, 9.62], "O104": [8.58, 6.38, 5.56], "H105": [6.57, 1.68, 5.75]}}, "gap_in_hse06_ev": 2.21, "gap_in_r2scan_ev": 1.24, "levels": [{"charges": "+1/0", "above_valence_edge_in_hse06_ev": null, "below_conduction_edge_in_hse06_ev": null, "notes_on_hse06": ["Here there is no value, as a carrier is spread over the cell at charge 0."]}, {"charges": "0/−1", "above_valence_edge_in_hse06_ev": null, "below_conduction_edge_in_hse06_ev": null, "notes_on_hse06": ["Here there is no value, as a carrier is spread over the cell at charge 0 and −1."]}], "states_in_hse06": [{"charge": "+1", "unpaired_electrons": 0, "lowest_of_the_charges_tried_at_fermi_levels": "throughout the gap", "formation_energy_in_hse06_ev": -0.12, "formation_energy_in_r2scan_ev": 0.89, "correction_included_in_hse06_ev": 0.08, "bonds_of_the_added_H": "In at 1.85 Å", "other_minima": [{"uncorrected_energy_over_this_in_hse06_ev": 0.28, "unpaired_electrons": 0}], "unpaired_electrons_tried_in_either_method": [0], "starts": {"HSE06": 2, "r²SCAN": 8}, "largest_force_ev_per_angstrom": 0.011, "relaxed_positions_of_atoms_that_moved_over_0.15_angstrom": {"In4": [1.47, 1.75, 11.25], "In9": [-0.04, 9.4, 11.19], "In10": [6.57, 4.88, 10.34], "In12": [1.67, 4.56, 6.76], "In16": [10.49, 1.3, 7.57], "In20": [10.07, 8.94, 7.72], "In24": [1.21, 6.51, 9.17], "In25": [2.22, 10.05, 8.84], "In32": [5.44, 8.23, 8.16], "In37": [3.5, 1.35, 3.23], "In39": [2.27, 1.34, 6.2], "In41": [8.3, 7.75, 10.22], "In42": [4.4, 3.46, 5.29], "O45": [0.79, 8.5, 9.31], "O46": [10.66, 10.16, 1.1], "O50": [9.32, 9.82, 9.46], "O52": [4.25, 1.27, 5.24], "O54": [4.57, 5.48, 0.99], "O55": [7.81, 6.43, 0.09], "O56": [0.32, 10.51, 7.62], "O60": [4.86, 2.46, 2.17], "O61": [2.7, 0.63, 8.09], "O64": [2.63, 3.04, 4.17], "O65": [5.46, 3.55, 9.07], "O67": [6.7, 8.94, 9.75], "O78": [1.41, 0.11, 4.69], "O79": [5.84, 7.18, 6.42], "O82": [0.3, 6.21, 7.25], "O83": [2.67, 5.1, 8.78], "O84": [5.42, 4.81, 4.06], "O87": [5.89, 12.18, 8.01], "O88": [5.57, 6.32, 9.12], "O89": [3.26, 2.56, 10.59], "O90": [9.66, 1.0, 5.64], "O93": [3.97, 9.08, 9.35], "O94": [0.66, 2.59, 6.85], "O95": [6.12, 4.01, 6.43], "O98": [3.86, 9.62, 6.3], "O101": [3.51, 5.46, 6.03], "O102": [3.33, 3.08, 7.08], "H105": [6.87, 1.41, 5.71]}}, {"charge": "0", "unpaired_electrons": 1, "carriers": "some spread over the cell", "bonds_of_the_added_H": "In at 1.84 Å", "atoms_with_most_spin": [{"atom": "In27", "spin": 0.02, "from_the_added_atom_angstrom": 6.8, "bonds": "O at 2.06, O at 2.07, O at 2.12, O at 2.22, O at 2.32 Å"}], "other_minima": [{"uncorrected_energy_over_this_in_hse06_ev": 0.28, "unpaired_electrons": 1}], "unpaired_electrons_tried_in_either_method": [1], "starts": {"HSE06": 3, "r²SCAN": 12}, "largest_force_ev_per_angstrom": 0.01, "relaxed_positions_of_atoms_that_moved_over_0.15_angstrom": {"In4": [1.47, 1.75, 11.25], "In9": [-0.05, 9.4, 11.19], "In10": [6.57, 4.88, 10.34], "In12": [1.67, 4.56, 6.76], "In16": [10.49, 1.3, 7.57], "In20": [10.06, 8.94, 7.72], "In24": [1.21, 6.51, 9.16], "In25": [2.22, 10.05, 8.84], "In32": [5.43, 8.23, 8.16], "In37": [3.5, 1.36, 3.23], "In39": [2.27, 1.35, 6.2], "In41": [8.3, 7.75, 10.22], "In42": [4.4, 3.46, 5.29], "O45": [0.78, 8.5, 9.32], "O46": [10.65, 10.16, 1.1], "O50": [9.31, 9.83, 9.46], "O52": [4.25, 1.27, 5.24], "O54": [4.57, 5.49, 0.99], "O55": [7.81, 6.43, 0.09], "O56": [0.32, 10.51, 7.62], "O60": [4.86, 2.46, 2.17], "O61": [2.71, 0.63, 8.08], "O64": [2.63, 3.04, 4.18], "O65": [5.47, 3.54, 9.07], "O67": [6.69, 8.94, 9.75], "O78": [1.41, 0.1, 4.69], "O79": [5.84, 7.17, 6.43], "O82": [0.29, 6.21, 7.25], "O83": [2.68, 5.1, 8.78], "O84": [5.42, 4.82, 4.06], "O87": [5.89, 12.18, 8.01], "O88": [5.56, 6.33, 9.12], "O89": [3.27, 2.55, 10.59], "O90": [9.66, 1.0, 5.63], "O93": [3.96, 9.07, 9.36], "O94": [0.65, 2.59, 6.86], "O95": [6.12, 4.01, 6.43], "O98": [3.88, 9.6, 6.31], "O101": [3.5, 5.46, 6.03], "O102": [3.33, 3.08, 7.09], "H105": [6.87, 1.42, 5.71]}}, {"charge": "−1", "unpaired_electrons": 0, "carriers": "some spread over the cell", "bonds_of_the_added_H": "In at 1.84 Å", "other_minima": [{"uncorrected_energy_over_this_in_hse06_ev": 0.27, "unpaired_electrons": 0}, {"uncorrected_energy_over_this_in_hse06_ev": 0.93, "unpaired_electrons": 2}], "unpaired_electrons_tried_in_either_method": [0, 2], "starts": {"HSE06": 3, "r²SCAN": 25}, "largest_force_ev_per_angstrom": 0.03, "relaxed_positions_of_atoms_that_moved_over_0.15_angstrom": {"In4": [1.47, 1.75, 11.24], "In8": [4.75, 6.7, 4.77], "In9": [-0.04, 9.41, 11.19], "In10": [6.58, 4.88, 10.34], "In11": [10.21, 3.0, 4.89], "In12": [1.67, 4.57, 6.76], "In16": [10.49, 1.3, 7.57], "In20": [10.07, 8.94, 7.72], "In24": [1.22, 6.52, 9.16], "In25": [2.22, 10.04, 8.82], "In32": [5.42, 8.23, 8.16], "In37": [3.5, 1.36, 3.23], "In39": [2.26, 1.35, 6.2], "In41": [8.3, 7.75, 10.22], "In42": [4.4, 3.46, 5.29], "O45": [0.78, 8.5, 9.31], "O46": [10.65, 10.16, 1.1], "O50": [9.31, 9.83, 9.46], "O52": [4.25, 1.27, 5.24], "O54": [4.58, 5.5, 0.99], "O55": [7.8, 6.44, 0.09], "O56": [0.32, 10.51, 7.61], "O60": [4.86, 2.47, 2.18], "O61": [2.71, 0.63, 8.08], "O64": [2.62, 3.04, 4.19], "O65": [5.48, 3.54, 9.06], "O67": [6.69, 8.94, 9.75], "O78": [1.41, 0.11, 4.68], "O79": [5.84, 7.17, 6.43], "O82": [0.29, 6.21, 7.25], "O83": [2.69, 5.1, 8.78], "O84": [5.42, 4.82, 4.06], "O87": [5.89, 12.17, 8.02], "O88": [5.56, 6.32, 9.12], "O89": [3.29, 2.55, 10.61], "O90": [9.66, 1.0, 5.63], "O93": [3.96, 9.06, 9.37], "O94": [0.65, 2.59, 6.86], "O95": [6.12, 4.01, 6.42], "O98": [3.86, 9.59, 6.33], "O101": [3.5, 5.46, 6.03], "O102": [3.33, 3.08, 7.09], "H105": [6.87, 1.43, 5.71]}}]}